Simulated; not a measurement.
{"title": "On α-AlF₃(01-12) at its fivefold site, one Al atom takes 2 THF", "sort": "ligand addition", "process": "A model of a step in thermal atomic layer etching. Materials and reagents are varied systematically, so this pair needn't be a known or workable etch.", "surface": "α-AlF₃(01-12) at its fivefold site. The reacting atom is one of the top Al atoms, chosen for its low coordination. It starts with 5 F as neighbours, of which no F is terminal.", "notation": "Each energy is that of its equation's right side less the left, so it's negative where energy is released. What isn't in square brackets is a gas. THF is tetrahydrofuran.", "series": [{"series": "On fluorides and fluorinated surfaces, a metal atom takes 2 THF", "what_changes": "the surface", "here": "α-AlF₃(01-12) at its fivefold site"}, {"series": "On surfaces of AlF₃, a metal atom takes 2 THF", "what_changes": "the face or the site", "here": "α-AlF₃(01-12) at its fivefold site"}, {"series": "On α-AlF₃(01-12) at its fivefold site, one Al atom takes 2 of a neutral base", "what_changes": "the ligand", "here": "THF"}, {"series": "On α-AlF₃(01-12) at its fivefold site, one Al atom takes one THF after another", "what_changes": "their number", "here": 2}], "method": {"slab": "The slab was cut from the crystal, at r²SCAN+rVV10's lattice, as a stoichiometric and nonpolar one whose ending the learned potential PET-MAD chose. Both its sides were relaxed in r²SCAN+rVV10 before its lowest atoms were held. For this record DFT relaxed all but the 56 held atoms of the slab's 192 (Al₄₈F₁₄₄), in a periodic cell of 13.87 by 13.87 Å at 88° (1.92 nm²) that is 30 Å high.", "dft": "Plane-wave PAW DFT in our DFT code, with a cutoff of 570 eV (around which the plane waves fade out), the Γ point alone, Gaussian smearing of 0.02 eV and a dipole correction. Each gas is one molecule in a box, at the same cutoff. Structures were converged on r²SCAN+rVV10's own forces, to 0.03 eV/Å unless a doubt says otherwise, by our optimiser, in which a learned potential only chooses the next point. Each energy is then a single point with a search for lower electronic states, magnetic ones included. The values in HSE06-D3(BJ), rev-vdW-DF2, RPBE and ωB97M-V are such single points on r²SCAN+rVV10's structures, and not those methods' own minima or saddles. RPBE has no dispersion term, so can put a state that dispersion binds, as it does a large adsorbed molecule, far too high.", "search": "Each changed surface was searched with the potential PET-MAD-S 1.6, learned from r²SCAN without spin, with D3(BJ) added, in 144 to 576 relaxations from random starts, short hot dynamics, ligands placed anew and hops of anions. Only forms in which every ligand is whole and bonded to the reacting atom, and no other metal atom has moved by over 1.6 Å, were counted. Those counts include a deeper search, from new starts and with more moves of anions, for the surface without its Al atom and 3 F. The vacancy was also searched without the limit on moves. More starts were then made from these states' forms and their relatives' (with other ligands, or more or fewer, on this slab or a like one), and most were first relaxed and ranked with a second learned potential. Such a start led DFT to the given form of [the surface without its Al atom and 3 F, with its other metal atoms free to change sites]. This record's counts and times leave out that ranking, and the starts that weren't kept. Molecules' shapes and spins were searched with the learned potential OrbMol-v2. DFT relaxed the lowest one or few of each, and its own lowest is given. A lower form may exist.", "crystal": "The bulk crystal is AlF₃ in the space group R-3c, relaxed in r²SCAN+rVV10, with a 5×5×5 mesh of k-points."}, "known_errors": ["This sort of step hasn't been checked against measurements on surfaces.", "A search with twice the effort and another seed led DFT to a form of one of the changed surfaces over 0.1 eV lower in 11 of 46 repeated cases (by up to 1.33 eV). Those repeats were made without any deeper search. On halides, slabs with 1.5 to 2.1 times the atoms changed 12 cases' energies by 0.076 eV on average (2.1% of their mean size), and by at most 0.22. VASP, on the same structures and where it found the same total moments, changed 26 cases' energies by 0.035 eV on average (1.3% of their mean size), and by at most 0.18. A finer k-mesh changed 24 cases' energies by 0.007 eV on average (0.2% of their mean size), and by at most 0.08.", "With two or more ligands on the atom, one search alone can miss a far lower form. ", "Molecules and crystals passed our check of the changes between like cases, against measured or tabulated enthalpies, which include the vibrations that these energies lack. r²SCAN+rVV10's mean errors, with their shares of the enthalpies' mean size, were 0.17 eV (5%) for 19 sublimations of halides, 0.10 eV (9%) for 13 gaseous dimers and adducts, 0.31 eV (33%) for 9 gas reactions that each exchange two to four F for Cl (half of it from InF₃ alone) and 0.33 eV (35%) for 4 reactions that form gaseous acetylacetonates. In the first two groups its values mostly lie above the enthalpies. On r²SCAN+rVV10's structures the four shares were 4, 8, 50 and 52% in HSE06-D3(BJ); 11, 10, 39 and 46% in rev-vdW-DF2; 43, 42, 41 and 53% in RPBE; 4, 5, 35 and 24% in ωB97M-V.", "Energies are electronic ones, extrapolated to no smearing, with no zero-point, thermal or entropy terms and no spin–orbit coupling. They hold for this slab and coverage, and the slab's size wasn't varied for this case.", "These are differences between minima. No barrier was calculated, nor any decomposition of the ligands, and each gas is the one written molecule, though some would condense or form larger ones."], "values": [{"quantity": "energy for the atom to leave as its plain halide", "definition": "[the starting surface] → [the surface without its Al atom and 3 F] + AlF₃", "eV": {"r²SCAN+rVV10": 5.7, "HSE06-D3(BJ)": 5.23, "rev-vdW-DF2": 4.76, "RPBE": 3.24, "ωB97M-V": 5.46}, "agreement": "The 4 methods with dispersion agree on the sign, and span 0.94 eV, or 16% of r²SCAN+rVV10's value. RPBE, without dispersion, has the same sign as r²SCAN+rVV10."}, {"quantity": "energy of the whole removal from this site", "definition": "[the starting surface] + 2 THF → [the surface without its Al atom and 3 F] + AlF₃(THF)₂", "eV": {"r²SCAN+rVV10": 3.06, "HSE06-D3(BJ)": 2.88, "rev-vdW-DF2": 2.5, "RPBE": 1.83, "ωB97M-V": 2.92}, "agreement": "The 4 methods with dispersion agree on the sign, and span 0.56 eV, or 18% of r²SCAN+rVV10's value. RPBE, without dispersion, has the same sign as r²SCAN+rVV10."}, {"quantity": "energy of the vacancy's healing", "definition": "[the surface without its Al atom and 3 F] → [the surface without its Al atom and 3 F, with its other metal atoms free to change sites]", "eV": {"r²SCAN+rVV10": -0.71, "HSE06-D3(BJ)": -0.54, "rev-vdW-DF2": -0.72, "RPBE": -0.78, "ωB97M-V": -0.74}, "agreement": "The 4 methods with dispersion agree on the sign, and span 0.20 eV, or 28% of r²SCAN+rVV10's value. RPBE, without dispersion, has the same sign as r²SCAN+rVV10."}, {"quantity": "energy of the whole removal from the bulk crystal", "definition": "[one Al atom's share of the bulk crystal] + 2 THF → AlF₃(THF)₂", "eV": {"r²SCAN+rVV10": 0.8, "HSE06-D3(BJ)": 0.78, "rev-vdW-DF2": 0.57, "RPBE": 0.4, "ωB97M-V": 0.72}, "agreement": "The 4 methods with dispersion agree on the sign, and span 0.23 eV, or 29% of r²SCAN+rVV10's value. RPBE, without dispersion, has the same sign as r²SCAN+rVV10."}], "notes": ["In 144 relaxations, from the site as it was prepared, the potential found no minimum for the Al atom with 2 THF on it, or for a state on the way to it. Most often a ligand was no longer bonded to the reacting atom. So the values that need it aren't given.", "The energies of leaving and removal are to the vacancy at the atom's own site. Adding the energy of healing gives them once its neighbours have moved."], "states": {"about": "All of these are r²SCAN+rVV10's, unless a key names another method. An atom's number is its place in the cell, and a bonded neighbour is any atom within about 1.3 times the sum of the covalent radii. A slab's gap and edges are those of the whole thin slab at its k-points, surface states and underside included, so they aren't the material's own. Where a molecule has no bound empty level, its LUMO is a state of its box. The dipole is the whole cell's, and is positive where its positive end is on top. Numbers differ from state to state. Positions are those of the reacting atom, its ligands and their bonded neighbours, or of the atoms around a vacancy, with the vacuum along +z.", "each": [{"state": "the starting surface", "formula": "Al₄₈F₁₄₄", "bonded_neighbours_Å": {"Al16": "F102 1.73, F103 1.75, F101 1.76, F100 1.76, F104 1.76"}, "bonds_that_tie_it_to_the_surface_Å": {"Al16": [1.73, 1.75, 1.76, 1.76, 1.76]}, "bader_charges_e": {"Al16": 2.66}, "gap_eV": {"r²SCAN+rVV10": 6.76, "HSE06-D3(BJ)": 8.2}, "band_edges_from_the_vacuum_eV": {"r²SCAN+rVV10": {"highest_filled": -10.18, "lowest_empty": -3.42}, "HSE06-D3(BJ)": {"highest_filled": -11.37, "lowest_empty": -3.17}}, "dipole_e_Å": 0.0, "positions_Å": "Al16 10.92 3.88 14.53; F100 12.66 4.09 14.42; F101 10.80 5.52 15.13; F102 10.51 4.20 12.88; F103 9.29 3.56 15.10; F104 11.20 2.14 14.41"}, {"state": "the surface with 1 THF on its Al atom", "formula": "Al₄₈C₄H₈OF₁₄₄", "other_starts_relaxed_by_dft_lie_higher_by_eV": [0.1, 0.15], "bonded_neighbours_Å": {"Al16": "F101 1.79, F103 1.79, F100 1.80, F104 1.80, F102 1.85, O193 1.89"}, "bonds_that_tie_it_to_the_surface_Å": {"Al16": [1.79, 1.79, 1.8, 1.8, 1.85]}, "ligands'_bonds_to_metal_atoms_Å": ["THF: O193–Al16 1.89"], "rise_from_its_starting_place_Å": 0.26, "bader_charges_e": {"Al16": 2.66, "O193": -1.21, "sum over the ligands": 0.05}, "gap_eV": {"r²SCAN+rVV10": 5.57, "HSE06-D3(BJ)": 6.7}, "dipole_e_Å": 0.92}, {"state": "THF", "formula": "C₄H₈O", "bader_charges_e": {"O1": -1.09}}, {"state": "the surface without its Al atom and 3 F", "formula": "Al₄₇F₁₄₁", "other_starts_relaxed_by_dft_lie_higher_by_eV": [0.11, 0.18, 0.31], "bonded_neighbours_Å": {"F100": "Al14 1.70", "F101": "Al17 1.64", "Al35": "F176 1.64, F146 1.74, F91 1.78, F103 1.85, F141 1.87", "Al15": "F174 1.64, F98 1.77, F97 1.80, F99 1.82, F137 1.84", "Al17": "F101 1.64, F60 1.76, F114 1.81, F64 1.83, F102 1.83", "Al44": "F179 1.64, F171 1.72, F166 1.77, F167 1.85, F172 1.88", "F99": "Al43 1.78, Al15 1.82", "Al43": "F170 1.73, F168 1.75, F172 1.76, F169 1.77, F99 1.78"}, "gap_eV": {"r²SCAN+rVV10": 6.02, "HSE06-D3(BJ)": 7.42}, "dipole_e_Å": 0.46, "positions_Å": "Al15 11.12 7.30 14.75; Al17 10.87 0.34 14.80; Al35 7.53 3.87 14.70; Al43 14.56 7.33 14.50; Al44 14.53 3.80 14.86; F99 12.89 7.02 15.03; F100 10.51 4.28 12.85; F101 11.01 1.89 15.33"}, {"state": "AlF₃(THF)₂", "formula": "AlC₈H₁₆O₂F₃", "bonded_neighbours_Å": {"Al1": "F4 1.68, F3 1.68, F2 1.69, O5 1.99, O18 1.99"}, "bader_charges_e": {"Al1": 2.62, "F2": -0.89, "F3": -0.88, "F4": -0.88, "O5": -1.17, "O18": -1.17}, "homo_lumo_gap_eV": {"r²SCAN+rVV10": 6.99, "HSE06-D3(BJ)": 7.6}, "positions_Å": "Al1 8.32 10.79 10.85; F2 8.92 9.72 9.69; F3 6.66 10.77 11.10; F4 9.46 11.75 11.62; O5 8.07 12.22 9.49; C6 7.10 12.01 8.43; C7 7.91 11.45 7.26; C8 9.35 11.95 7.52; C9 9.25 12.74 8.82; H10 6.67 12.99 8.20; H11 6.34 11.36 8.83; H12 7.88 10.36 7.28; H13 7.50 11.79 6.31; H14 10.02 11.10 7.64; H15 9.72 12.57 6.70; H16 9.07 13.81 8.63; H17 10.08 12.62 9.50; O18 8.53 9.43 12.29; C19 9.87 8.97 12.62; C20 10.06 7.70 11.80; C21 8.62 7.20 11.53; C22 7.73 8.22 12.22; H23 9.88 8.78 13.69; H24 10.55 9.79 12.38; H25 10.57 7.92 10.87; H26 10.66 6.97 12.36; H27 8.43 7.19 10.46; H28 8.44 6.20 11.92; H29 7.49 7.93 13.24; H30 6.82 8.48 11.69"}, {"state": "AlF₃", "formula": "AlF₃", "bonded_neighbours_Å": {"Al1": "F4 1.63, F3 1.63, F2 1.63"}, "bader_charges_e": {"Al1": 2.6, "F4": -0.87}}, {"state": "the surface without its Al atom and 3 F, with its other metal atoms free to change sites", "formula": "Al₄₇F₁₄₁", "other_starts_relaxed_by_dft_lie_higher_by_eV": [0.34, 0.46, 0.76, 0.89], "bonded_neighbours_Å": {"Al44": "F101 1.77, F100 1.78, F99 1.81, F91 1.90, F102 1.93, F142 1.97", "F102": "Al17 1.89, Al44 1.93", "F99": "Al44 1.81, Al15 1.90", "F100": "Al44 1.78, Al14 1.80", "F101": "Al44 1.77, Al35 1.84", "Al35": "F177 1.63, F175 1.81, F104 1.82, F178 1.83, F101 1.84", "Al16": "F136 1.76, F149 1.78, F105 1.80, F178 1.82, F104 1.82, F103 1.83", "Al33": "F171 1.63, F148 1.77, F147 1.80, F172 1.81, F166 1.89"}, "gap_eV": {"r²SCAN+rVV10": 6.68, "HSE06-D3(BJ)": 8.1}, "dipole_e_Å": 0.27}]}, "run_times": ["r²SCAN+rVV10 relaxation in our DFT code, with the learned potential PET-MAD choosing the steps, 13 runs (188 to 205 atoms): 57 to 247 s each on 16 vCPUs (AMD EPYC, AMD EPYC 9755, Intel Xeon, Intel Xeon 6975P-C).", "r²SCAN+rVV10 single point in our DFT code, with a search for lower electronic states, 13 runs (188 to 205 atoms): 75 to 340 s each on 16 vCPUs (AMD EPYC, AMD EPYC 9755, Intel Xeon, Intel Xeon 6975P-C).", "search for low forms with the learned potential PET-MAD and D3(BJ), 4 runs (188 to 205 atoms): 2,654 to 7,490 s each on 16 vCPUs (AMD EPYC).", "search for low forms with the learned potential PET-MAD and D3(BJ), 3 runs (188 to 192 atoms): 2,976 to 3,801 s each on 32 vCPUs (AMD EPYC).", "rev-vdW-DF2 single point in our DFT code, with a search for lower electronic states, 4 runs (188 to 205 atoms): 57 to 162 s each on 16 vCPUs (AMD EPYC, AMD EPYC 9755).", "RPBE single point in our DFT code, with a search for lower electronic states, 4 runs (188 to 205 atoms): 40 to 228 s each on 16 vCPUs (AMD EPYC, AMD EPYC 9755, Intel Xeon).", "HSE06-D3(BJ) single point in our DFT code, with a search for lower electronic states, 2 runs (188 to 192 atoms): 16 to 24 s each on one H200.", "ωB97M-V single point in our DFT code, with a search for lower electronic states, 2 runs (188 to 192 atoms): 45 to 52 s each on one H200.", "HSE06-D3(BJ) single point in our DFT code, with a search for lower electronic states (205 atoms): 549 s on 16 vCPUs (AMD EPYC).", "a run of our DFT code that needed more memory (205 atoms): 1,566 s on 16 vCPUs (Intel Xeon).", "ωB97M-V single point in our DFT code, with a search for lower electronic states, 2 runs (188 to 205 atoms): 46 to 49 s each on one H100.", "search for a molecule's low forms with the learned potential OrbMol-v2, 3 runs (4 to 30 atoms): 20 to 111 s each on 8 vCPUs (AMD EPYC, Intel Xeon).", "r²SCAN+rVV10 relaxation of a molecule in our DFT code, with the learned potential OrbMol-v2 choosing the steps, 3 runs (4 to 30 atoms): 13 to 54 s each on 16 vCPUs (AMD EPYC).", "r²SCAN+rVV10 single point of a molecule in our DFT code, with a search for lower electronic states, 2 runs (4 to 13 atoms): 29 to 41 s each on 8 vCPUs (AMD EPYC).", "rev-vdW-DF2 single point of a molecule in our DFT code, with a search for lower electronic states, 2 runs (4 to 13 atoms): 18 to 26 s each on 8 vCPUs (AMD EPYC).", "RPBE single point of a molecule in our DFT code, with a search for lower electronic states, 2 runs (4 to 13 atoms): 10 to 13 s each on 8 vCPUs (AMD EPYC).", "HSE06-D3(BJ) single point of a molecule in our DFT code, with a search for lower electronic states, 2 runs (4 to 13 atoms): 20 to 38 s each on 8 vCPUs (AMD EPYC).", "a run of our DFT code that needed more memory (13 atoms): 41 s on 8 vCPUs (AMD EPYC).", "ωB97M-V single point of a molecule in our DFT code, with a search for lower electronic states (13 atoms): 18 s on one H200.", "r²SCAN+rVV10 single point of a molecule in our DFT code, with a search for lower electronic states (30 atoms): 54 s on 16 vCPUs (AMD EPYC).", "rev-vdW-DF2 single point of a molecule in our DFT code, with a search for lower electronic states (30 atoms): 40 s on 16 vCPUs (AMD EPYC).", "RPBE single point of a molecule in our DFT code, with a search for lower electronic states (30 atoms): 23 s on 16 vCPUs (AMD EPYC).", "HSE06-D3(BJ) single point of a molecule in our DFT code, with a search for lower electronic states (30 atoms): 74 s on 16 vCPUs (AMD EPYC).", "ωB97M-V single point of a molecule in our DFT code, with a search for lower electronic states (30 atoms): 255 s on 16 vCPUs (Intel Xeon).", "ωB97M-V single point of a molecule in our DFT code, with a search for lower electronic states (4 atoms): 63 s on 8 vCPUs (AMD EPYC).", "HSE06-D3(BJ) single point in our DFT code, with a search for lower electronic states (188 atoms): 29 s on one H100.", "r²SCAN+rVV10 single point of the bulk crystal in our DFT code, with a search for lower electronic states (8 atoms): 4 s on 16 vCPUs (AMD EPYC).", "rev-vdW-DF2 single point of the bulk crystal in our DFT code, with a search for lower electronic states (8 atoms): 4 s on 16 vCPUs (AMD EPYC).", "RPBE single point of the bulk crystal in our DFT code, with a search for lower electronic states (8 atoms): 3 s on 16 vCPUs (AMD EPYC).", "HSE06-D3(BJ) single point of the bulk crystal in our DFT code, with a search for lower electronic states (8 atoms): 42 s on 16 vCPUs (AMD EPYC).", "ωB97M-V single point of the bulk crystal in our DFT code, with a search for lower electronic states (8 atoms): 23 s on one H200."]}